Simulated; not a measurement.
{"formula": "Na2Ce2NpS6", "space_group": "C2/m", "property": "relaxed structure and formation energy", "method": {"name": "r²SCAN+rVV10", "program": "dft", "known_error": "On compounds of Pa to Cm in our tests, with or without rVV10, it missed over 50 measured formation enthalpies by 0.07 to 0.08 eV per atom and 147 volumes by 2.2% on average."}, "notes": ["A learned potential took the relaxation's first steps, and DFT finished it. No distortion of lower symmetry was looked for, except any that an order of spins or orbitals brings, so the crystal may be unstable against one.", "The values with spin–orbit coupling rest on a further run, with no atom moved and the spins started along c. All the others leave it out. With Pa to Cm we haven't tested the coupling's effect on the formation energy against measurement, and it can differ much between functionals and between programs.", "The hull is built from a list of measured and predicted phases of these elements, in the same method. Most of those were relaxed by a learned potential and then loosely by DFT, which in a few left the potential's cell as it was.", "In our tests the cohesive energies of Th to Cm missed by up to 1 eV per atom.", "A label such as S1 counts that element's sites, in the structure's order.", "The formation energy is relative to bcc Na, fcc Ce, α-Np and orthorhombic S₈.", "Our list of phases has no other structure of this formula, so none was compared.", "r²SCAN leaves the 4f electron of trivalent Ce at the Fermi level, which can make an insulator a metal. A partly filled 4f shell has several states in r²SCAN, and a calculation can end in one that is up to 0.1 eV per atom above the lowest.", "A partly filled 5f shell has several states in r²SCAN, and a calculation can end in one that is up to 0.1 eV per atom above the lowest, with another gap and another ranking of the magnetic orders.", "The moments on neptunium are the spins alone, without the orbital moment, which opposes the spin and is usually as large or larger. The real moments on neptunium, and their order, may be quite different, or they may vanish.", "Neptunium has no stable isotope, so this crystal is radioactive.", "Its two gaps alone don't show whether spin–orbit coupling has inverted the bands.", "r²SCAN+rVV10 can choose the wrong magnetic order, or give one to a crystal that really has none.", "The moment on Ce is the spin alone, without the orbital moment, which opposes the spin and is usually larger."], "caution": "Some of these results are doubtful; see the notes after them.", "structure": {"cell": {"a": 7.173, "b": 12.292, "c": 6.889, "beta": 110.09}, "sites": [["Na", "4g", 0, 0.1693, 0], ["Ce", "4h", 0, 0.3354, 0.5], ["Np", "2c", 0, 0, 0.5], ["S", "4i", 0.2374, 0, 0.2705], ["S", "8j", 0.2338, 0.1632, 0.7281]], "relaxed_in": "r²SCAN+rVV10", "before_relaxation": {"source": "a calculated one from the Alexandria database", "space_group": "C2/m", "cell": {"a": 7.117, "b": 12.26, "c": 7.04, "beta": 109.41}, "sites": [["Na", "4g", 0, 0.1681, 0], ["Ce", "4h", 0, 0.3352, 0.5], ["Np", "2c", 0, 0, 0.5], ["S", "4i", 0.248, 0, 0.2778], ["S", "8j", 0.2341, 0.1667, 0.7207]]}}, "values": {"formation_energy_eV_per_atom": -1.98, "energy_above_hull_meV_per_atom": 63, "cohesive_energy_eV_per_atom": 5.1, "band_gap_eV": 0.13, "gap_is_direct": false, "least_direct_gap_eV": 0.16, "density_g_per_cm3": 4.4, "volume_Å3_per_atom": 25.93, "magnetic_order": "ferromagnetic", "kind_of_order_is_decided_in_this_method": false, "net_moment_μB_per_formula_unit": 5.0, "formation_energy_with_spin_orbit_eV_per_atom": -1.977, "band_gap_with_spin_orbit_eV": 0.08, "dimensions_of_bonding": 3, "is_polar": false, "nearest_neighbours_Å": {"Np–S": 2.69, "Ce–S": 2.82, "Na–S": 2.91}, "neighbours": {"Na": "6 S (2 at 2.91, 2 at 2.92 and 2 at 2.99 Å) [NaS₆ octahedron, angles 85 to 93°]", "Ce": "6 S (2 at 2.82, 2 at 2.85 and 2 at 2.86 Å) [CeS₆ octahedron, angles 82 to 97°]", "Np": "6 S (2 at 2.69 and 4 at 2.74 Å) [NpS₆ octahedron, angles 86 to 94°]", "S1": "1 Np at 2.69 Å, 2 Ce at 2.85 Å and 2 Na at 2.92 Å", "S2": "1 Np at 2.74 Å, 2 Ce at 2.82 and 2.86 Å and 2 Na at 2.91 and 2.99 Å"}, "lowest_mixture_of_other_formulas": [{"formula": "NaCeS2", "space_group": "R-3m", "share_of_atoms": 0.364, "formation_energy_eV_per_atom": -2.076, "structure_is_from": "the Materials Project"}, {"formula": "Ce2NpS5", "space_group": "Pnma", "share_of_atoms": 0.364, "formation_energy_eV_per_atom": -2.255, "structure_is_by_analogy": true}, {"formula": "Na2NpS3", "space_group": "C2/m", "share_of_atoms": 0.273, "formation_energy_eV_per_atom": -1.717, "structure_is_by_analogy": true}], "energy_above_that_mixture_meV_per_atom": 63}, "notes_on_the_results": {"notes": ["Through its 6 S, Na shares edges with 3 Na, 4 Ce and 2 Np, and corners with 4 Ce and 2 Np. Through its 6 S, Ce shares edges with 4 Na, 3 Ce and 3 Np, and corners with 4 Na. Through its 6 S, Np shares edges with 4 Na and 6 Ce, and corners with 4 Na.", "The magnetic order is undecided, since the lowest states are too close to rank with confidence.", "The band gap is indirect, from Γ to a point near k = (0.14, 0.45, −0.37). Both edges of the gap belong to the majority spin. The least direct gap within one spin lies at the zone-boundary point k = (0, 0, 0.5). r²SCAN puts the filled 5f levels of neptunium too high and the empty ones too low, so the real gap may be much wider than r²SCAN's. Here k is in the reciprocal axes of the conventional cell."]}, "run_times": {"relaxation_and_ground_state": ["The learned potential PET-OMat, first guess at the structure, which DFT may not use (11 atoms): 11 s on 4 vCPUs (AMD EPYC).", "r²SCAN+rVV10 single point (11 atoms, 36 k-points, spin-polarised): 4.1 min on 4 vCPUs (Intel Xeon).", "r²SCAN+rVV10 single point, 22 runs (spin-polarised): from 20 s (11 atoms, 80 k-points, light settings) to 5.9 min (22 atoms, 81 k-points) on 16 vCPUs, summing to 33 min.", "r²SCAN+rVV10 relaxation (11 atoms, 135 k-points, spin-polarised, 8 steps): 7.0 min on 16 vCPUs (Intel Xeon).", "r²SCAN+rVV10 single point with band energies, 3 runs (11 atoms, spin-polarised): from 28 s (36 k-points, bands at 16 k-points) to 2.7 min (162 k-points, bands at 87 k-points) on 16 vCPUs, summing to 5.1 min.", "r²SCAN+rVV10+SOC single point with band energies, 2 runs (11 atoms, 36 k-points): 99 s (bands at 16 k-points) and 4.7 min (with a search for the band edges over many further k-points) on 16 vCPUs (AMD EPYC).", "Together these used 14 vCPU-hours."]}}